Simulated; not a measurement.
{"formula": "Li3AsO4", "space_group": "Pmn2_1", "property": "refractive index and optical absorption", "method": {"name": "r²SCAN by independent particles, moved to HSE06's gap, without excitons, local fields, phonons or spin–orbit coupling", "program": "dft", "known_error": "In our tests on 54 crystals with direct gaps over 1.2 eV, it missed the refractive index measured below the gap by 3% on average, while Abbe numbers were about a quarter too high, and absorption near the edge was often only half the measured."}, "notes": ["The onsets share the error of HSE06's gap. In our tests on 19 crystals other than halides to which it gave over 6 eV, HSE06 missed the measured gap, mostly an edge of absorption, by 0.65 eV on average, and was usually too narrow.", "The remaining notes are on the crystal's structure and ground state.", "The gap in r²SCAN is typically 20 to 30% too narrow, by our tests."], "structure": {"cell": {"a": 6.25, "b": 5.366, "c": 4.943}, "sites": [["Li", "2a", 0, 0.1655, 0], ["Li", "4b", 0.2478, 0.331, 0.4999], ["As", "2a", 0, 0.8296, 0.4924], ["O", "2a", 0, 0.1285, 0.602], ["O", "2a", 0, 0.8245, 0.1498], ["O", "4b", 0.2219, 0.6804, 0.6047]], "relaxed_in": "r²SCAN", "starting_structure": "a calculated one from the Materials Project"}, "values": {"refractive_index_at_long_wavelengths": 1.64, "electronic_permittivity": 2.68, "refractive_index_at_589_nm": 1.65, "birefringence_at_long_wavelengths": 0.005, "birefringence_at_589_nm": 0.005, "abbe_number": 61, "onset_of_direct_absorption_at_1_per_μm_eV": 6.78, "onset_above_band_gap_eV": 0.28, "onset_of_direct_absorption_at_10_per_μm_eV": 7.12, "direct_absorption_at_589_nm_per_μm": 0, "efficiency_of_an_ideal_solar_cell_0.5_μm_thick_by_direct_absorption_percent": 0.0}, "ground_state": {"method": "r²SCAN", "program": "dft", "energy_above_hull_meV_per_atom": 0, "magnetic_order": "none"}, "notes_on_the_results": {"notes": ["Every transition is moved up by 1.28 eV, which makes the least direct gap 6.64 eV, as in HSE06. The band gap in HSE06 is 6.51 eV, and without phonons nothing is absorbed between the two.", "The transition across r²SCAN's least direct gap, at Γ, is forbidden or nearly so: its Kane energy 2|p|²/m is under 0.01 eV. The first transition at that point whose mean Kane energy is 1 eV or more lies 0.14 eV higher.", "Some polarisation reaches 1 per μm at 6.75 eV, and at 6.88 eV all of them do, a spread of 0.13 eV. By axis, it is first reached at 6.81 eV along a, 6.88 eV along b and 6.75 eV along c.", "Up to 14 eV, the mean ε₂, smoothed, has peaks of 2.8 at 9.1 eV and 4.1 at 12.1 eV."]}, "run_times": {"this_property": ["HSE06 single point with band energies (16 atoms, 36 k-points, bands at 8 k-points): 19 s on 16 vCPUs (AMD EPYC).", "r²SCAN single point with independent-particle optics, 2 runs (16 atoms, 96 k-points): 14 s (1 k-point for the optics, 28 empty bands) and 3.0 min (41 empty bands) on 4 vCPUs (AMD EPYC).", "Together these used 18 vCPU-minutes."]}}